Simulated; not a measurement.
{"formula": "Sc3FePd2", "space_group": "P4/mmm", "property": "magnetic moments under pressure", "method": {"name": "r²SCAN, from cells of slightly less and more volume with the shape and atoms relaxed, at 0 K", "program": "dft", "known_error": "In our tests of r²SCAN on three strongly magnetic metals, the net moment's fall with pressure was within 12% of the measured one in two of them, but three times too small in YFe₂, and in 29 crystals whose d ln m/d ln V was 1 or more, another meta-GGA found no magnetic order in half, and typically differed by a factor of two in the rest."}, "notes": ["The remaining notes are on the crystal's structure and ground state.", "r²SCAN puts the magnetic metals Cr, Fe and Co too low in energy beside many of their compounds, so one that has been made can seem unstable, most of all where that element is among its competing phases.", "r²SCAN can give a metal moments that are too large, or that the real one lacks, and can choose the wrong order."], "values": {"log_moment_slope_with_log_volume": 1.7, "hydrostatic_bulk_modulus_GPa": 92.2}, "structure": {"cell": {"a": 3.264, "c": 9.772}, "sites": [["Sc", "1a", 0, 0, 0], ["Sc", "2g", 0, 0, 0.3414], ["Fe", "1d", 0.5, 0.5, 0.5], ["Pd", "2h", 0.5, 0.5, 0.1639]], "relaxed_in": "r²SCAN", "starting_structure": "a calculated one from the Alexandria database"}, "ground_state": {"method": "r²SCAN", "program": "dft", "energy_above_hull_meV_per_atom": 68, "magnetic_order": "ferromagnetic"}, "notes_on_the_results": {"notes": ["With 2% less and more volume (steps of 0.02 in ln V), and the shape and atoms relaxed, in the same magnetic order, the pressure changes by +2.14 and −1.55 GPa, which is a bulk modulus of 92.2 GPa. Each 1% of volume changes a by 0.26% and c by 0.48%.", "The integral of the spin density's size, which is 0.61 μB per atom, changes by −3.76% when squeezed and by +3.03% when stretched, so d ln m/d ln V is 1.70. The net moment changes by −0.074 and +0.193 μB per formula unit."]}, "run_times": {"this_property": ["r²SCAN relaxation in a fixed cell, 7 runs (6 atoms, 864 k-points, spin-polarised): from 12 s (4 steps) to 25 s (6 steps) on 16 vCPUs (AMD EPYC), summing to 2.0 min."]}}